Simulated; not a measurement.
{"formula": "C4H8BF4N5", "space_group": "P-1", "property": "effective masses", "method": {"name": "r²SCAN+rVV10 without spin–orbit coupling or phonons, as the bare bands' conductivity masses, averaged over each edge's carriers at 300 K", "program": "The DFT code and BoltzTraP2 26.3.1"}, "notes": ["A carrier's mass is the harmonic mean over directions.", "The distance to the next band is the least at one k-point, among the states within 0.1 eV of the edge.", "A density-of-states mass gives the effective density of states at 300 K, and can lie under the conductivity mass where a band isn't parabolic.", "Values are capped at 50 mₑ. A heavier mass is only rough, and the interpolation's noise can make it far too light.", "Coordinates of k are in the reciprocal axes of the conventional cell.", "The remaining notes are on the crystal's structure and ground state.", "In a crystal of molecules, the gap in r²SCAN+rVV10 was typically 35 to 45% narrower than by G₀W₀ in our tests."], "structure": {"cell": {"a": 6.703, "b": 8.257, "c": 8.269, "alpha": 62.7, "beta": 84.5, "gamma": 81.68}, "sites": [["C", "2i", 0.0175, 0.282, 0.4325], ["C", "2i", 0.1316, 0.8325, 0.7356], ["C", "2i", 0.1213, 0.8619, 0.8998], ["C", "2i", 0.2677, 0.8566, 0.4638], ["H", "2i", -0.0349, 0.8912, 0.9375], ["H", "2i", 0.12, 0.3081, 0.1768], ["H", "2i", 0.1723, 0.3759, 0.5618], ["H", "2i", 0.1863, 0.7374, 1.0137], ["H", "2i", 0.2068, 0.9737, 0.8755], ["H", "2i", 0.2765, 0.4089, 0.349], ["H", "2i", 0.4198, 0.8923, 0.2278], ["H", "2i", 0.5213, 0.9814, 0.3552], ["B", "2i", 0.3536, 0.3681, 0.8705], ["N", "2i", 0.0138, 0.2572, 0.2798], ["N", "2i", 0.124, 0.7749, 0.4371], ["N", "2i", 0.1676, 0.3607, 0.4473], ["N", "2i", 0.2735, 0.8918, 0.6103], ["N", "2i", 0.4135, 0.9146, 0.3389], ["F", "2i", 0.1802, 0.366, 0.7884], ["F", "2i", 0.2919, 0.4253, 1.0064], ["F", "2i", 0.4552, 0.1911, 0.9506], ["F", "2i", 0.5235, 0.5099, 0.2606]], "relaxed_in": "r²SCAN+rVV10", "starting_structure": "a measured one from the Crystallography Open Database"}, "values": {"electron_mass_mₑ": 13, "electron_masses_by_direction_mₑ": {"at 8° from b": 5.9, "at 8° from the normal to the ab plane": 22, "at 2° from the normal to the bc plane": "over 50"}, "electron_density_of_states_mass_mₑ": 9.4, "effective_density_of_conduction_states_at_300_K_per_cm3": 7.2e+20, "conduction_bottom_at": "zone-boundary point k = (0.5, 0, 0)", "distance_to_the_next_conduction_band_eV": 0.2, "hole_mass_mₑ": 4.6, "hole_masses_by_direction_mₑ": {"at 2° from a": 1.7, "at 7° from b": 14, "normal to the ab plane": "over 50"}, "hole_density_of_states_mass_mₑ": 9.4, "effective_density_of_valence_states_at_300_K_per_cm3": 7.2e+20, "valence_top_at": "near k = (−0.07, 0.23, 0.29)", "distance_to_the_next_valence_band_eV": 0.01}, "ground_state": {"method": "r²SCAN+rVV10", "program": "dft", "energy_above_hull_meV_per_atom": 63, "magnetic_order": "none"}, "notes_on_the_results": {"notes": ["Electrons, whose edge lies at the zone-boundary point k = (0.5, 0, 0): 5.89 mₑ at 8° from b, 22.4 at 8° from the normal to the ab plane and 70 at 2° from the normal to the bc plane, with a harmonic mean of 13.1. Their density-of-states mass, with all bands and valleys, is 9.39 mₑ. At the edge's own wavevector, the next band lies 0.42 eV higher. Among the states within 0.1 eV of the edge, that vertical distance falls to about 0.20 eV.", "Holes, whose edge lies at a point near k = (−0.07, 0.23, 0.29): 1.74 mₑ at 2° from a, 13.7 at 7° from b and 220 normal to the ab plane, with a harmonic mean of 4.59. Their density-of-states mass, with all bands and valleys, is 9.40 mₑ. At the edge's own wavevector, the next band lies 0.16 eV lower. Among the states within 0.1 eV of the edge, that vertical distance falls to about 0.01 eV.", "The remaining notes are on the crystal's structure and ground state.", "Its volume ends 9% smaller than in the measured structure from which it began. The calculation leaves out thermal and zero-point expansion."], "on_the_method": {"known_error": "We have no test on crystals of molecules or on bands as narrow as its electrons' and holes', whose masses depend strongly on the functional, and whose real carriers often hop as small polarons."}}, "run_times": {"this_property": ["r²SCAN+rVV10 single point with band energies, 6 runs (44 atoms, 36 k-points): from 6 s (bands at 1 k-point) to 30 s (bands at 296 k-points) on 16 vCPUs, summing to 2.1 min.", "BoltzTraP2, band interpolation and Boltzmann transport (44 atoms, 6 bands, 417 irreducible k-points): 8 s on 4 vCPUs (AMD EPYC).", "Together these used 34 vCPU-minutes."]}}